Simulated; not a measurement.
{"formula": "C5H9FN2O3", "space_group": "P2_12_12_1", "property": "orbital make-up of the electronic states", "method": {"name": "r²SCAN+rVV10, with Löwdin's projections of the states", "program": "our DFT code", "known_error": "In our tests on 61 crystals, our DFT code and VASP agreed within 0.05 eV on a centre and 1 point on a share nine times in ten, but another choice of orbitals often changes a share by 10 to 60% of itself, and typically moves a centre by 0.1 eV, or by 0.3 for an early metal's d and 0.7 for a metal's p."}, "notes": ["Our DFT code projects the states on free atoms' orbitals, made orthogonal by Löwdin's method, and our own script averages over energy, so counts and shares are approximate.", "A shell's centre is the mean energy of the middle 80% of its filled states, over all its element's atoms, and its marks are the means around their 10% and 90% points. Its count includes its share of the bonds, so a formally empty shell has one too.", "What a shell has below the lowest energy that is counted, as in the 2s bands of N, O and F, is left out, so its count can be short.", "Energies are from the valence-band top, and states are counted down to −12 eV. A shell may have gaps between its marks, so its centre is a mean and needn't be a level. Weight in a distant band can pull a mark far out, and the centre too.", "The shares of the highest filled and the lowest empty state are means over any states that are degenerate with them. Those within 0.3 eV can differ, since a flatter band nearby can outweigh that state.", "The rest of the states lies in shells that aren't named, such as most elements' outer s, or in no orbital, as between the atoms.", "The remaining notes are on the crystal's structure and ground state.", "In a crystal of molecules, the gap in r²SCAN+rVV10 was typically 35 to 45% narrower than by G₀W₀ in our tests."], "values": {"filled_shells": {"C 2p": {"electrons_per_atom": 2.3, "centre_eV": -5.26, "lower_mark_eV": -9.0, "upper_mark_eV": -2.2}, "H 1s": {"electrons_per_atom": 0.6, "centre_eV": -6.04, "lower_mark_eV": -9.4, "upper_mark_eV": -2.7}, "O 2p": {"electrons_per_atom": 4.7, "centre_eV": -2.53, "lower_mark_eV": -6.5, "upper_mark_eV": -0.2}, "N 2p": {"electrons_per_atom": 4.0, "centre_eV": -5.97, "lower_mark_eV": -9.0, "upper_mark_eV": -0.9}, "F 2p": {"electrons_per_atom": 5.3, "centre_eV": -4.82, "lower_mark_eV": -7.9, "upper_mark_eV": -2.6}}, "shares_within_0.3_eV_of_the_valence_band_top_percent": {"O 2p": 81, "C 2p": 10, "N 2p": 4, "H 1s": 2, "the rest": 3}, "shares_within_0.3_eV_of_the_conduction_band_bottom_percent": {"C 2p": 49, "O 2p": 16, "N 2p": 16, "H 1s": 6, "the rest": 12}, "shares_of_the_highest_filled_state_percent": {"O 2p": 76, "C 2p": 14, "N 2p": 4, "H 1s": 3, "the rest": 3}, "shares_of_the_lowest_empty_state_percent": {"C 2p": 45, "O 2p": 16, "N 2p": 15, "H 1s": 9, "the rest": 14}}, "structure": {"cell": {"a": 4.975, "b": 9.073, "c": 15.956}, "sites": [["C", "4a", 0.0632, 0.1067, 0.4108], ["C", "4a", 0.0873, 0.0451, 0.4985], ["C", "4a", 0.1456, 0.8302, 0.7378], ["C", "4a", 0.1473, 0.0497, 0.2564], ["C", "4a", 0.1634, 0.9954, 0.3473], ["H", "4a", 0.0543, 0.592, 0.2564], ["H", "4a", 0.0289, 0.8494, 0.2092], ["H", "4a", 0.0406, 0.8957, 0.3529], ["H", "4a", 0.1173, 0.4608, 0.9036], ["H", "4a", 0.1257, 0.1294, 0.7133], ["H", "4a", 0.13, 0.0347, 0.8631], ["H", "4a", 0.1758, 0.21, 0.4075], ["H", "4a", 0.189, 0.9523, 0.138], ["H", "4a", 0.1798, 0.4745, 0.4865], ["O", "4a", 0.051, 0.3585, 0.8077], ["O", "4a", 0.1831, 0.9712, 0.0283], ["O", "4a", 0.1907, 0.7076, 0.7733], ["N", "4a", 0.1348, 0.5099, 0.9612], ["N", "4a", 0.1893, 0.9212, 0.2007], ["F", "4a", 0.2072, 0.6401, 0.107]], "relaxed_in": "r²SCAN+rVV10", "starting_structure": "a measured one from the Crystallography Open Database"}, "ground_state": {"method": "r²SCAN+rVV10", "program": "our DFT code", "energy_above_hull_meV_per_atom": 164, "magnetic_order": "none"}, "run_times": {"this_property": ["Our DFT code, r²SCAN+rVV10 single point with density of states (80 atoms, 45 k-points, 264-point k-mesh for the density of states): 5.2 min on 16 vCPUs (Intel Xeon)."]}}